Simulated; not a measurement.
{"subject": "4H-SiC with Cd on 2.78% of the C sites (1.3×10²¹ cm⁻³)", "series": ["Dopants on 2.78% of the C sites of 4H-SiC (1.3×10²¹ cm⁻³)", "Cd on C in 4H-SiC"], "host": {"name": "4H-SiC", "space_group": "P6_3mc", "conventional_vectors_ang": {"a": [1.539, -2.665, 0.0], "b": [-3.078, 0.0, 0.0], "c": [0.0, 0.0, -10.077]}, "about": "Its lattice was relaxed beforehand in our DFT code, with r²SCAN.", "conduction_edge_at": "M", "valence_edge_at": "Γ"}, "cell": {"about": "One neutral dopant in a periodic cell with the undoped lattice, so the dopants form an ordered array, all of them substitutional, with no pairs, clusters or compensating defects. It doesn't show whether so much can be dissolved, or how much of it would be active in a real sample. In particular, one neutral dopant can't form a negative DX centre by taking another's electron.", "formula": "Si36C35Cd", "nearest_dopants_apart_ang": 9.2, "vectors_ang": [[9.233, 0.0, 0.0], [-4.617, 7.996, 0.0], [0.0, 0.0, 10.077]]}, "structure": {"method": "r²SCAN in VASP 6.6.1 (our patched build), on a k-mesh of 3×3×3, through Γ, with our own optimiser. PBEsol first relaxed 12 starts with no symmetry in a cell of 72 atoms: the dopant on each of the 2 distinct sites, and on the best one or two, with its neighbours moved out or in, with a bond broken in either of two ways, and shaken. r²SCAN then relaxed the lowest few there, each with the symmetry that it nearly had, and the best once more with no symmetry and a bond stretched. A form with less symmetry is taken only if it's lower by about 0.03 eV. In r²SCAN, a dopant whose valence differs from the replaced atom's began with a moment, and unless one is given lost it, or was lower without it. A hybrid's own relaxation, which wasn't run, might trap a carrier that this leaves free.", "site": "C 2b, beside 4 Si (hexagonal)", "point_group": "3m", "keeps_the_site's_symmetry": true, "dopant's_move_ang": 0.09, "bonds_ang": ["Si 2.244", "Si 2.277", "Si 2.277", "Si 2.277"], "the_replaced_atom's_bonds_ang": ["Si 1.883", "Si 1.883", "Si 1.883", "Si 1.895"], "atoms_near_the_dopant_ang": ["Cd 0.000 0.000 0.000", "Si 0.000 0.000 -2.245", "Si 1.817 1.049 0.884", "Si -1.817 1.049 0.884", "Si 0.000 -2.098 0.884", "C -1.553 2.700 0.085", "C 1.562 -2.695 0.085", "C 3.115 -0.005 0.085", "C 1.553 2.700 0.085", "C -3.115 -0.005 0.085", "C -1.562 -2.695 0.085", "C 1.601 0.924 -2.543", "C -1.601 0.924 -2.543", "C 0.000 -1.849 -2.543", "C 1.580 0.912 2.706", "C -1.580 0.912 2.706", "C 0.000 -1.824 2.706", "Si -1.545 2.655 -1.818", "Si 1.527 -2.665 -1.818", "Si 3.072 0.011 -1.818", "Si 1.545 2.655 -1.818", "Si -3.072 0.011 -1.818", "Si -1.527 -2.665 -1.818", "Si 0.000 3.555 0.718", "Si 3.079 -1.777 0.718", "Si -3.079 -1.777 0.718", "Si 1.550 -0.895 3.248", "Si 0.000 1.790 3.248", "Si -1.550 -0.895 3.248"], "other_forms": [{"energy_over_it_eV": 0.2, "site": "C 2a, beside 4 Si (quasi-cubic)", "point_group": "3m", "keeps_the_site's_symmetry": true, "dopant's_move_ang": 0.08, "bonds_ang": ["Si 2.228", "Si 2.259", "Si 2.259", "Si 2.259"], "moment_bohr_magnetons": 0.2}], "notes": ["Another site or form lies close, and the other methods might prefer it."]}, "lattice_strain": {"method": "r²SCAN in VASP 6.6.1 (our patched build): the doped cell's stress, less the undoped cell's and corrected for the plane waves' cutoff and the forces left on its atoms, over the host's stiffness. This is the strain that would free the cell, to first order, averaged over the dopant's orientations. It includes the free carriers' own effect. The bands below are at the undoped lattice, and the gap's further change is the undoped host's under this strain, in r²SCAN.", "known_error": "Against measured lattices, for 17 dopants in Si, Ge, diamond, GaAs, GaSb and two oxides, the median error in the strain over the dopants' density was 0.25 Å³, or 9%, with every sign right, which passed our check. In those oxides, Nb's in SrTiO₃ was 1% too large, and Sn's in In₂O₃ 37% too small. It has no layered host.", "mean_linear_strain_percent": 0.906, "by_axis_percent": {"across c": 0.701, "along c": 1.316}, "linear_strain_over_the_dopants'_density_ang3": 6.74, "gap's_further_change_eV": -0.051}, "bands": {"method": "Each method is a self-consistent run in VASP 6.6.1 (our patched build) on the structure above, with a Gaussian smearing of 0.08 eV and no spin–orbit coupling. Our own script unfolds its orbitals by projecting them on the host's Bloch states. A doped cell's band edge is where most of the weight of the host's edge state has gone, so the dopant's own states may lie in the gap beyond it. Where the dopant splits degenerate states, an edge or valley is the mean of those that fold onto one k-point of the cell. Changes are from the same cell with no dopant, and an edge's own shift is against the mean potential at the cores of the host's atoms beyond the dopant's neighbours. A share on an atom is that of the weight within all the atoms' spheres. Carriers count as free where over half of their orbital (or 35%, if that gives a whole number of them) lies on the host's few states nearest the edge, or nearly all on its nearest dozen, and the edge itself holds some. Two filled orbitals that share one such state evenly count as one. The plane waves reach 430 eV, with the PAW files C_GW, Cd_GW and Si_GW. The array folds host states near the valence edge onto each other, and the dopant's self-consistent potential mixes them. The scattering potential is the root-mean-square matrix element between those that first become nearly level, about 0.27 eV from the edge and 0.79 Å⁻¹ apart, times the cell's volume. Where a second band is nearly level at the same wavevector, the mean includes the element with it too, which may be zero by symmetry. In the Born approximation the rate of scattering between them goes as its square. It isn't a mobility, and says nothing of scattering between other states. It's left out where the dopant mixes them strongly with further levels. Levels are from the doped cell's valence edge, and their ranges are over the k-points that were run. The dopant's own are the states with over a quarter of their weight on it, within the energies that were looked at.", "known_error": "Which of a dopant's carriers are bound, and its own levels, weren't checked against measurements, and one dopant in a cell can't be a mixture of charge states. Mo on 6.25% of In₂O₃'s In sites has no free electrons here in HSE06, though measured Mo-doped films have 2 to 5×10²⁰ cm⁻³. In our tests on F in ZnO and Al in Si, a cutoff of 620 eV with finer grids moved the meta-GGAs' change of gap, Fermi level and mass by at most 1%. For Al in 54 atoms of Si, a finer k-mesh moved HSE06's by 3%, 1% and under 1%. The array's shape matters. For 147 dopants in two shapes of cell, scaled to one concentration, r²SCAN's change of gap differed by a median of 0.012 eV (28% of it), and for one in ten by over 0.04 eV, or more than its own size.", "HSE06, a screened hybrid": {"k_mesh": "2×2×2, shifted off Γ", "spin": "It was started with a moment, and the array's moments are all parallel. An edge's level is the two spins' mean.", "outcome": "It gives no free carriers to the host's bands. The Fermi level lies in a partly filled band of the dopant's own making.", "moment_bohr_magnetons": {"in_the_dopant's_sphere": 0.1, "in_its_neighbours'": 0.11}, "undoped_gap_eV": 3.137, "gap_change_eV": 0.265, "conduction_edge": {"shift_eV": 0.107, "weight_kept_percent": 83, "on_the_dopant_percent": 7.7, "split_in_the_minority_spin_between": [{"shift_eV": -1.459, "weight_percent": 11}, {"shift_eV": 0.08, "weight_percent": 64}, {"shift_eV": 0.235, "weight_percent": 19}], "minority_spin_over_majority_eV": 0.018}, "valence_edge": {"shift_eV": -0.158, "weight_kept_percent": 83, "on_the_dopant_percent": 0.4, "minority_spin_over_majority_eV": 0.006}, "valence_band_at_the_level_that_one_hole_for_each_dopant_would_reach": {"slope_over_the_undoped_band's": 0.91, "at_each_pair_of_k_points": [0.91, 0.91], "with_only_the_seven_nearest_put_down_to_the_array": 0.91, "with_the_array's_own_slowing": 0.71, "weight_kept_percent": 77, "on_the_dopant_percent": 0.3, "on_the_replaced_atom_when_undoped_percent": 2.1}, "scattering_potential_for_holes_eV_ang3": 70.0, "impurity_bands_in_the_gap": [{"spin": "majority", "range_at_its_few_k_points_eV": [1.62, 1.81], "on_the_dopant_percent": 32, "on_its_neighbours_percent": 32, "can_hold_electrons": 1}, {"spin": "minority", "range_at_its_few_k_points_eV": [1.68, 1.87], "on_the_dopant_percent": 28, "on_its_neighbours_percent": 29, "can_hold_electrons": 1}, {"spin": "majority", "range_at_its_few_k_points_eV": [1.79, 2.9], "on_the_dopant_percent": 27, "on_its_neighbours_percent": 29, "can_hold_electrons": 1}, {"spin": "minority", "range_at_its_few_k_points_eV": [2.01, 3.17], "on_the_dopant_percent": 30, "on_its_neighbours_percent": 31, "can_hold_electrons": 1}, {"spin": "majority", "range_at_its_few_k_points_eV": [2.6, 2.9], "on_the_dopant_percent": 27, "on_its_neighbours_percent": 29, "can_hold_electrons": 1}, {"spin": "minority", "range_at_its_few_k_points_eV": [2.9, 3.17], "on_the_dopant_percent": 26, "on_its_neighbours_percent": 29, "can_hold_electrons": 1}], "dopant's_own_levels": [{"shell": "p", "spin": "majority", "range_at_its_few_k_points_eV": [1.72, 1.82], "on_the_dopant_percent": 30}, {"shell": "p", "spin": "minority", "range_at_its_few_k_points_eV": [1.8, 2.02], "on_the_dopant_percent": 30}], "energies_looked_at_eV": [-1.2, 6.9], "notes": ["Its k-mesh is too coarse to give a wide band's mean level or filling, and may part one such band into several entries."]}, "r²SCAN, a meta-GGA": {"k_mesh": "6×6×6, shifted off Γ", "spin": "It was started with a moment, and lost it.", "outcome": "It gives no free carriers to the host's bands. The Fermi level lies in a partly filled band of the dopant's own making.", "undoped_gap_eV": 2.605, "gap_change_eV": 0.268, "conduction_edge": {"shift_eV": 0.114, "weight_kept_percent": 80, "on_the_dopant_percent": 8.9, "split_between": [{"shift_eV": -1.103, "weight_percent": 14}, {"shift_eV": 0.078, "weight_percent": 61}, {"shift_eV": 0.234, "weight_percent": 18}]}, "valence_edge": {"shift_eV": -0.154, "weight_kept_percent": 83, "on_the_dopant_percent": 0.5}, "valence_band_at_the_level_that_one_hole_for_each_dopant_would_reach": {"slope_over_the_undoped_band's": 0.91, "at_each_pair_of_k_points": [0.91, 0.91], "with_only_the_seven_nearest_put_down_to_the_array": 0.91, "with_the_array's_own_slowing": 0.7, "weight_kept_percent": 77, "on_the_dopant_percent": 0.3, "on_the_replaced_atom_when_undoped_percent": 2.1}, "scattering_potential_for_holes_eV_ang3": 68.0, "impurity_bands_in_the_gap": [{"mean_eV": 1.65, "range_eV": [1.52, 1.72], "filled_percent": 100, "on_the_dopant_percent": 29, "on_its_neighbours_percent": 29, "can_hold_electrons": 2}, {"mean_eV": 1.96, "range_eV": [1.66, 2.63], "filled_percent": 80, "on_the_dopant_percent": 29, "on_its_neighbours_percent": 30, "can_hold_electrons": 2}, {"mean_eV": 2.38, "range_eV": [2.0, 2.63], "filled_percent": 20, "on_the_dopant_percent": 27, "on_its_neighbours_percent": 28, "can_hold_electrons": 2}], "dopant's_own_levels": [{"shell": "p", "lies": "in the gap", "mean_eV": 1.95, "range_eV": [1.53, 2.58], "filled_percent": 72, "on_the_dopant_percent": 29}], "energies_looked_at_eV": [-1.2, 6.4], "notes": ["It may also have a state with a moment, as another method does. Their energies weren't compared."]}, "TASK, a meta-GGA made for band gaps": {"k_mesh": "6×6×6, shifted off Γ", "spin": "It was started with a moment, and lost it.", "outcome": "It gives no free carriers to the host's bands. The Fermi level lies in a partly filled band of the dopant's own making.", "undoped_gap_eV": 2.955, "gap_change_eV": 0.25, "conduction_edge": {"shift_eV": 0.093, "weight_kept_percent": 80, "on_the_dopant_percent": 9.5, "split_between": [{"shift_eV": -1.303, "weight_percent": 11}, {"shift_eV": 0.056, "weight_percent": 67}, {"shift_eV": 0.278, "weight_percent": 14}]}, "valence_edge": {"shift_eV": -0.157, "weight_kept_percent": 83, "on_the_dopant_percent": 0.5}, "valence_band_at_the_level_that_one_hole_for_each_dopant_would_reach": {"slope_over_the_undoped_band's": 0.91, "at_each_pair_of_k_points": [0.91, 0.91], "with_only_the_seven_nearest_put_down_to_the_array": 0.91, "with_the_array's_own_slowing": 0.7, "weight_kept_percent": 77, "on_the_dopant_percent": 0.3, "on_the_replaced_atom_when_undoped_percent": 2.1}, "scattering_potential_for_holes_eV_ang3": 73.0, "impurity_bands_in_the_gap": [{"mean_eV": 1.8, "range_eV": [1.66, 1.87], "filled_percent": 100, "on_the_dopant_percent": 30, "on_its_neighbours_percent": 28, "can_hold_electrons": 2}, {"mean_eV": 2.15, "range_eV": [1.8, 2.86], "filled_percent": 81, "on_the_dopant_percent": 31, "on_its_neighbours_percent": 29, "can_hold_electrons": 2}, {"mean_eV": 2.59, "range_eV": [2.2, 2.86], "filled_percent": 21, "on_the_dopant_percent": 28, "on_its_neighbours_percent": 28, "can_hold_electrons": 2}], "dopant's_own_levels": [{"shell": "p", "lies": "in the gap", "mean_eV": 2.16, "range_eV": [1.67, 2.86], "filled_percent": 70, "on_the_dopant_percent": 30}], "energies_looked_at_eV": [-1.2, 6.7], "notes": ["It may also have a state with a moment, as another method does. Their energies weren't compared."]}, "LAK, a meta-GGA made for gaps and bonding": {"k_mesh": "6×6×6, shifted off Γ", "spin": "It was started with a moment, and the array's moments are all parallel. An edge's level is the two spins' mean.", "outcome": "It gives no free carriers to the host's bands. The Fermi level lies in a partly filled band of the dopant's own making.", "moment_bohr_magnetons": {"in_the_dopant's_sphere": 0.04, "in_its_neighbours'": 0.05}, "undoped_gap_eV": 3.008, "gap_change_eV": 0.208, "conduction_edge": {"shift_eV": 0.057, "weight_kept_percent": 80, "on_the_dopant_percent": 8.5, "split_in_the_majority_spin_between": [{"shift_eV": -1.358, "weight_percent": 11}, {"shift_eV": -0.007, "weight_percent": 57}, {"shift_eV": 0.197, "weight_percent": 23}], "minority_spin_over_majority_eV": 0.011}, "valence_edge": {"shift_eV": -0.151, "weight_kept_percent": 83, "on_the_dopant_percent": 0.5, "minority_spin_over_majority_eV": 0.002}, "valence_band_at_the_level_that_one_hole_for_each_dopant_would_reach": {"slope_over_the_undoped_band's": 0.91, "at_each_pair_of_k_points": [0.91, 0.91], "with_only_the_seven_nearest_put_down_to_the_array": 0.9, "with_the_array's_own_slowing": 0.7, "weight_kept_percent": 77, "on_the_dopant_percent": 0.3, "on_the_replaced_atom_when_undoped_percent": 2.1}, "scattering_potential_for_holes_eV_ang3": 67.0, "impurity_bands_in_the_gap": [{"spin": "majority", "mean_eV": 1.79, "range_eV": [1.67, 1.85], "filled_percent": 100, "on_the_dopant_percent": 30, "on_its_neighbours_percent": 30, "can_hold_electrons": 1}, {"spin": "minority", "mean_eV": 1.83, "range_eV": [1.69, 1.88], "filled_percent": 100, "on_the_dopant_percent": 30, "on_its_neighbours_percent": 30, "can_hold_electrons": 1}, {"spin": "majority", "mean_eV": 2.08, "range_eV": [1.8, 2.73], "filled_percent": 81, "on_the_dopant_percent": 30, "on_its_neighbours_percent": 30, "can_hold_electrons": 1}, {"spin": "minority", "mean_eV": 2.17, "range_eV": [1.83, 2.83], "filled_percent": 80, "on_the_dopant_percent": 30, "on_its_neighbours_percent": 31, "can_hold_electrons": 1}, {"spin": "majority", "mean_eV": 2.49, "range_eV": [2.13, 2.73], "filled_percent": 30, "on_the_dopant_percent": 28, "on_its_neighbours_percent": 29, "can_hold_electrons": 1}, {"spin": "minority", "mean_eV": 2.58, "range_eV": [2.23, 2.83], "filled_percent": 10, "on_the_dopant_percent": 27, "on_its_neighbours_percent": 29, "can_hold_electrons": 1}], "dopant's_own_levels": [{"shell": "p", "lies": "in the gap", "spin": "majority", "mean_eV": 2.09, "range_eV": [1.68, 2.68], "filled_percent": 74, "on_the_dopant_percent": 29}, {"shell": "p", "lies": "in the gap", "spin": "minority", "mean_eV": 2.16, "range_eV": [1.7, 2.78], "filled_percent": 67, "on_the_dopant_percent": 29}], "energies_looked_at_eV": [-1.2, 6.7]}}, "run_times": ["PBEsol relaxation of a doped cell in VASP, 12 runs (72 atoms): 140 to 523 s each on 8 vCPUs (AMD EPYC, Intel Xeon).", "r²SCAN relaxation of a doped cell in VASP, 4 runs (72 atoms): 377 to 1,416 s each on 32 vCPUs (AMD EPYC).", "r²SCAN bands of the doped cell in VASP, 2 runs (72 atoms): 663 to 958 s each on 32 vCPUs (AMD EPYC).", "r²SCAN stress of the doped cell in VASP (72 atoms): 1,797 s on 32 vCPUs (Intel Xeon).", "r²SCAN stress of the undoped cell in VASP (72 atoms): 927 s on 32 vCPUs (AMD EPYC).", "r²SCAN bands of the undoped cell in VASP (72 atoms): 351 s on 32 vCPUs (Intel Xeon).", "TASK bands of the doped cell in VASP (72 atoms): 902 s on 32 vCPUs (AMD EPYC).", "TASK bands of the undoped cell in VASP (72 atoms): 404 s on 32 vCPUs (AMD EPYC).", "LAK bands of the doped cell in VASP (72 atoms): 10,944 s on 32 vCPUs (Intel Xeon).", "LAK bands of the undoped cell in VASP (72 atoms): 518 s on 32 vCPUs (AMD EPYC).", "HSE06 bands of the doped cell in VASP (72 atoms): 4,638 s on 32 vCPUs (AMD EPYC).", "HSE06 bands of the undoped cell in VASP (72 atoms): 1,266 s on 32 vCPUs (AMD EPYC)."]}